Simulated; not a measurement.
{"formula": "Ni5Pd", "space_group": "Cmmm", "property": "optical response and colour of a metal", "method": {"name": "r²SCAN", "program": "dft", "known_error": "In our tests on 21 metals, its reflectance near 633 nm missed the measured one by 4 percentage points in the median, but by 19 to 28 in copper, TiN and AuAl₂, and in an earlier test by 38 in VN."}, "notes": ["The spectrum is that of independent particles, without local fields or spin–orbit coupling. The free electrons' damping isn't calculated, but taken as 0.1 eV. The transitions between bands are smeared by 0.1 eV, and their lifetimes, which would smooth peaks and dips, are left out.", "A reflectance is a flat surface's at normal incidence, and the colour is that of its mirror reflection in daylight. They and ε are means over polarisations. The film is free-standing and has that mean ε, and the sunlight is AM1.5G. The sphere is far smaller than the wavelength, and a value for a range is a mean over photon energy.", "These are the figures of the magnetic order that is given, and can change much with that order. The plasma energy and colour can be far off if the moments are false.", "The lowest plasmon is taken as the first energy at which ε₁ rises through zero with an ε₂ under 2, or under 5 if that zero is sharp.", "The remaining notes are on the crystal's structure and ground state.", "r²SCAN can give a metal moments that are too large, or that the real one lacks, and can choose the wrong order."], "values": {"unscreened_plasma_energy_of_free_electrons_eV": 6.91, "least_unscreened_plasma_energy_over_polarisations_eV": 6.77, "polarisation_of_plasmon_and_onset": "none, as they are those of the mean ε", "lowest_plasmon_eV": null, "interband_onset_eV": null, "reflectance_percent": {"450 nm": 65, "550 nm": 74, "633 nm": 72, "650 nm": 73}, "permittivity_at_633_nm": {"ε1": -17, "ε2": 22}, "interband_ε2": {"0.5 eV": 51, "0.75 eV": 35, "1 eV": 33, "1.25 eV": 37, "1.5 eV": 30, "2 eV": 21, "3 eV": 10, "5 eV": 4.7}, "plasmonic_quality_−ε1/ε2_at_633_nm": 0.79, "colour_CIELAB": {"L*": 88, "a*": -3, "b*": 6, "C*": 7}, "sunlight_absorbed_by_an_opaque_piece_percent": 25, "daylight_through_a_10_nm_film_percent": 20, "width_of_hyperbolic_range_eV": 0.0, "absorption_of_a_small_sphere_in_water_um2_per_um3": {"400 to 700 nm": 15, "700 to 1350 nm": 3.1}, "mean_interband_ε2_from_800_to_2500_nm": 36}, "structure": {"cell": {"a": 3.57, "b": 10.667, "c": 3.571}, "sites": [["Ni", "2a", 0, 0, 0], ["Ni", "4i", 0, 0.3283, 0], ["Ni", "4j", 0, 0.172, 0.5], ["Pd", "2c", 0.5, 0, 0.5]], "relaxed_in": "r²SCAN", "starting_structure": "a calculated one from the Alexandria database"}, "ground_state": {"method": "r²SCAN", "program": "dft", "energy_above_hull_meV_per_atom": 33, "magnetic_order": "ferromagnetic"}, "notes_on_the_results": {"notes": ["The free electrons' plasma energy is 6.91 eV (7.0 along a, 6.8 along b and 6.9 along c). The mean ε₁ first rises through zero at 8.32 eV, but with an ε₂ of 2.5 that is too damped to count as a plasmon. With such a loss a zero counts only if its width is under a fifth of its energy, and this one's width is more than that energy. The mean ε has no plasmon up to 24 eV.", "The mean ε₂ of the transitions between bands is already over 1 at 0.3 eV, the lowest energy that is looked at, so no onset is given.", "At 633 nm, depending on the polarisation, it reflects 73% along a, 74% along b and 71% along c, a contrast of 2 points by the unrounded values.", "The absorption of a small sphere of it in water has no strong, clear peak between 0.5 and 5 eV, but rises to 103 μm² per μm³ by 5 eV. The sphere's plasmon needs ε₁ near −3.5 and a small ε₂."]}, "run_times": {"this_property": ["r²SCAN single point with independent-particle optics (6 atoms, 1,344 k-points, 53 empty bands, spin-polarised): 63 min on 4 vCPUs (AMD EPYC)."]}}